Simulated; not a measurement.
{"formula": "Cs3BAs2", "space_group": "C2/c", "property": "effective masses", "method": {"name": "r²SCAN+rVV10 without spin–orbit coupling or phonons, as the bare bands' conductivity masses, averaged over each edge's carriers at 300 K", "program": "The DFT code and BoltzTraP2 26.3.1", "known_error": "We have no test on bands as narrow as its holes', whose masses depend strongly on the functional, and whose real carriers often hop as small polarons, while in our tests the electrons' masses of 12 semiconductors were 8% off HSE06's."}, "notes": ["A carrier's mass is the harmonic mean over directions.", "The distance to the next band is the least at one k-point, among the states within 0.1 eV of the edge.", "Coordinates of k are in the reciprocal axes of the conventional cell.", "The remaining notes are on the crystal's structure and ground state.", "The gap in r²SCAN+rVV10 is typically 20 to 30% too narrow, by our tests."], "caution": "Some of these results are doubtful; see the notes after them.", "structure": {"cell": {"a": 9.971, "b": 9.782, "c": 10.051, "beta": 110.31}, "sites": [["Cs", "4e", 0, 0.1546, 0.25], ["Cs", "8f", 0.2035, 0.4476, 0.9826], ["B", "4e", 0, 0.787, 0.25], ["As", "8f", 0.122, 0.2152, 0.645]], "relaxed_in": "r²SCAN+rVV10", "starting_structure": "a calculated one from the Materials Project"}, "values": {"electron_mass_mₑ": 0.64, "electron_masses_by_direction_mₑ": {"at 13° from [10−1]": 0.44, "at 13° from [101]": 0.64, "along b": 1.2}, "electron_density_of_states_mass_mₑ": 1.2, "effective_density_of_conduction_states_at_300_K_per_cm3": 3.4e+19, "conduction_bottom_at": "near k = (0.65, 0, −0.37)", "distance_to_the_next_conduction_band_eV": 0.26, "hole_mass_mₑ": 3.1, "hole_masses_by_direction_mₑ": {"at 19° from c": 2.2, "along b": 3.8, "at 19° from the normal to the bc plane": 4.4}, "hole_density_of_states_mass_mₑ": 5.8, "effective_density_of_valence_states_at_300_K_per_cm3": 3.5e+20, "valence_top_at": "near k = (0.53, 0.03, −0.55)", "distance_to_the_next_valence_band_eV": 0.0}, "ground_state": {"method": "r²SCAN+rVV10", "program": "dft", "energy_above_hull_meV_per_atom": 0, "magnetic_order": "none"}, "notes_on_the_results": {"notes": ["HSE06 puts the conduction bottom at Γ, so the electrons' masses may differ from these."]}, "run_times": {"this_property": ["r²SCAN+rVV10 single point with band energies, 6 runs (12 atoms, 24 k-points): from 8 s (bands at 21 k-points) to 48 s (bands at 320 k-points) on 16 vCPUs (AMD EPYC), summing to 2.8 min.", "r²SCAN+rVV10 single point with band energies (12 atoms, 24 k-points, bands at 1 k-point): 13 s on 4 vCPUs (AMD EPYC).", "BoltzTraP2, band interpolation and Boltzmann transport (12 atoms, 6 bands, 560 irreducible k-points): 21 s on 4 vCPUs (AMD EPYC).", "Together these used 48 vCPU-minutes."]}}